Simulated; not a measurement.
{"formula": "Sc5Ir2Sn4", "space_group": "Pbam", "property": "relaxed structure and formation energy", "method": {"name": "r²SCAN", "program": "dft", "known_error": "On alloys and other crystals with few anions or none in our tests, it missed measured formation enthalpies by 0.05 eV per atom and volumes by 1.5% on average. Its competing phases and elements may have used any of our builds. Put on one zero, their energies agreed within 0.13 meV per atom in nine of ten, but about one magnetic run in fifty ended in another state."}, "notes": ["A learned potential took the relaxation's first steps, and DFT finished it. No distortion of lower symmetry was looked for, except any that an order of spins or orbitals brings, so the crystal may be unstable against one.", "The values with spin–orbit coupling rest on a further run, with no atom moved and the spins started along c. All the others leave it out.", "The hull is built from a list of measured and predicted phases of these elements, in the same method. Most of those were relaxed by a learned potential and then loosely by DFT, which in a few left the potential's cell as it was.", "In our tests the cohesive energies of 22 transition metals missed by 0.4 eV per atom on average, and a compound carries its elements' errors in proportion.", "The states at the Fermi level are averaged over about 0.1 eV.", "A label such as Sc1 counts that element's sites, in the structure's order.", "The formation energy is relative to hcp Sc (ferromagnetic in r²SCAN, unlike the real metal; the moments lower that metal by about 40 meV per Sc atom), fcc Ir and grey Sn.", "Our list of phases has no other structure of this formula, so none was compared.", "r²SCAN puts grey tin, the reference for Sn, about 0.1 eV per atom too far below white tin, the metal (against the real difference in Mehl et al., arXiv:2010.07168). So a metal's formation energy can be about 0.1 eV too high for each Sn atom, as our fit to measured intermetallics also finds, with a wide scatter. That changes its energy above the hull only where elemental Sn is a competing phase.", "r²SCAN can give a metal moments that are too large, or that the real one lacks, and can choose the wrong order."], "caution": "Some of these results are doubtful; see the notes after them.", "values": {"formation_energy_eV_per_atom": -0.811, "energy_above_hull_meV_per_atom": 8, "cohesive_energy_eV_per_atom": 5.12, "band_gap_eV": 0.0, "states_at_fermi_level_per_eV_per_atom": 0.42, "unenhanced_sommerfeld_coefficient_mJ_per_K2_per_mol_of_atoms": 0.99, "density_g_per_cm3": 7.98, "volume_Å3_per_atom": 20.52, "magnetic_order": "antiferromagnetic", "kind_of_order_is_decided_in_this_method": false, "net_moment_μB_per_formula_unit": 0.0, "formation_energy_with_spin_orbit_eV_per_atom": -0.804, "band_gap_with_spin_orbit_eV": 0.0, "states_at_fermi_level_with_spin_orbit_per_eV_per_atom": 0.42, "dimensions_of_bonding": 3, "is_polar": false, "nearest_neighbours_Å": {"Sc–Ir": 2.67, "Ir–Sn": 2.82, "Sc–Sn": 3.04}, "neighbours": {"Sc1": "8 Sn (4 at 3.08 and 4 at 3.22 Å) and 4 Sc (2 at 3.20 and 2 at 3.38 Å) [cuboctahedron]", "Sc2": "2 Ir at 2.67 Å (79° apart), 6 Sn (2 at 3.04, 2 at 3.06 and 2 at 3.13 Å) and 5 Sc at 3.20 to 3.56 Å", "Sc3": "4 Ir (2 at 2.79 and 2 at 2.84 Å), 6 Sn (2 at 3.09, 2 at 3.17 and 2 at 3.23 Å) and 3 Sc (2 at 3.38 and 1 at 3.56 Å)", "Ir": "6 Sc (2 at 2.67, 2 at 2.79 and 2 at 2.84 Å) and 3 Sn (2 at 2.82 and 1 at 3.03 Å)", "Sn1": "2 Ir at 2.82 and 3.03 Å, 8 Sc at 3.04 to 3.23 Å and 3 Sn (1 at 3.32 and 2 at 3.38 Å)", "Sn2": "1 Ir at 2.82 Å, 8 Sc at 3.06 to 3.17 Å and 3 Sn (1 at 3.32 and 2 at 3.38 Å)"}, "shortest_distances_of_other_pairs_Å": {"Ir–Ir": 3.38}, "lowest_mixture_of_other_formulas": [{"formula": "Sc6Sn5", "space_group": "Ibam", "share_of_atoms": 0.5, "formation_energy_eV_per_atom": -0.729, "structure_is_from": "the Materials Project"}, {"formula": "ScIrSn", "space_group": "P-62m", "share_of_atoms": 0.409, "formation_energy_eV_per_atom": -0.862, "structure_is_by_analogy": true}, {"formula": "ScIr", "space_group": "Pm-3m", "share_of_atoms": 0.091, "formation_energy_eV_per_atom": -1.122, "structure_is_from": "the Materials Project"}], "energy_above_that_mixture_meV_per_atom": 8}, "structure": {"cell": {"a": 7.706, "b": 17.344, "c": 3.378}, "sites": [["Sc", "2a", 0, 0, 0], ["Sc", "4g", 0.1286, 0.418, 0], ["Sc", "4g", 0.24, 0.2189, 0], ["Ir", "4h", 0.031, 0.3071, 0.5], ["Sn", "4h", 0.0855, 0.8467, 0.5], ["Sn", "4h", 0.2008, 0.5667, 0.5]], "relaxed_in": "r²SCAN", "before_relaxation": {"source": "a guess, made by putting other elements into another crystal's structure, and relaxing or resizing it with learned potentials", "space_group": "Pbam", "cell": {"a": 7.879, "b": 17.392, "c": 3.309}, "sites": [["Sc", "2a", 0, 0, 0], ["Sc", "4g", 0.1156, 0.417, 0], ["Sc", "4g", 0.2311, 0.2186, 0], ["Ir", "4h", 0.0223, 0.3054, 0.5], ["Sn", "4h", 0.0959, 0.848, 0.5], ["Sn", "4h", 0.2091, 0.5666, 0.5]]}}, "notes_on_the_results": {"notes": ["The magnetic order is undecided, since the lowest states are too close to rank with confidence."]}, "run_times": {"relaxation_and_ground_state": ["The learned potential PET-MAD, first guess at the structure, which DFT may not use (22 atoms): 15 s on 4 vCPUs (AMD EPYC).", "r²SCAN single point, 2 runs (22 atoms): 33 s (80 k-points, light settings) and 50 s (20 k-points, spin-polarised) on 4 vCPUs (Intel Xeon).", "r²SCAN single point, 16 runs (spin-polarised): from 11 s (22 atoms, 80 k-points, light settings) to 4.6 min (88 atoms, 18 k-points, light settings) on 16 vCPUs, summing to 24 min.", "r²SCAN relaxation, 3 runs (22 atoms, spin-polarised): from 2.3 min (96 k-points, 7 steps) to 3.9 min (200 k-points, 6 steps) on 16 vCPUs (Intel Xeon), summing to 8.8 min.", "r²SCAN single point with band energies (22 atoms, 200 k-points, bands at 172 k-points, spin-polarised): 2.8 min on 16 vCPUs (Intel Xeon).", "r²SCAN single point with density of states (22 atoms, 42 k-points, 336-point k-mesh for the density of states, spin-polarised): 64 s on 16 vCPUs (Intel Xeon).", "r²SCAN+SOC single point with density of states (22 atoms, 42 k-points, 336-point k-mesh for the density of states): 1.7 min on 16 vCPUs (AMD EPYC).", "Together these used 10 vCPU-hours."]}}